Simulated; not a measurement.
{"formula": "Mn3ZnN", "space_group": "Pm-3m", "property": "electric field gradients and quadrupole couplings", "method": {"name": "r²SCAN", "program": "dft", "known_error": "In our tests on 74 crystals, none a known magnet or with a U, 83 quadrupole couplings lay typically 10% from the measured ones, but small ones can be far off, and in four salts with nearly degenerate d orbitals Fe's Mössbauer splittings were mostly 1.6 to 3 times too large."}, "notes": ["The gradients are for atoms at rest. Vzz is the tensor's principal value of largest size. A coupling is the size of eQVzz/h, for the isotope's tabulated quadrupole moment Q (Stone, IAEA, INDC(NDS)-0833, 2021).", "The remaining notes are on the crystal's structure and ground state.", "r²SCAN can give a metal moments that are too large, or that the real one lacks, and can choose the wrong order.", "r²SCAN's large moments on Mn made several metals' volumes over 5% too large in our tests."], "caution": "Some of these results are doubtful; see the notes after them.", "values": {"sites": {"Mn": {"Vzz_1e21_V_per_m2": -6.51, "asymmetry": 0.01, "Vzz_axis": "along ⟨100⟩ (towards a neighbouring N)", "isotope": "55Mn", "quadrupole_coupling_size_MHz": 51.9, "highest_NQR_line_MHz": 15.6}, "Zn": {"Vzz_1e21_V_per_m2": 0.3, "asymmetry": 0.0, "isotope": "67Zn", "quadrupole_coupling_size_MHz": 0.895, "highest_NQR_line_MHz": 0.269}, "N": {"Vzz_1e21_V_per_m2": 1.09, "asymmetry": 0.0, "isotope": "14N", "quadrupole_coupling_size_MHz": 0.537, "highest_NQR_line_MHz": 0.403}}}, "structure": {"cell": {"a": 3.942}, "sites": [["Mn", "3c", 0, 0.5, 0.5], ["Zn", "1a", 0, 0, 0], ["N", "1b", 0.5, 0.5, 0.5]], "relaxed_in": "r²SCAN", "starting_structure": "a measured one from the Crystallography Open Database"}, "ground_state": {"method": "r²SCAN", "program": "dft", "energy_above_hull_meV_per_atom": 0, "magnetic_order": "antiferromagnetic"}, "notes_on_the_results": {"notes": ["By Löwdin's projections, Mn's d orbitals hold 5.70 electrons, and dxy + dx²−y² − (dxz + dyz)/2 − dz² is +0.14, with z along the axis of Vzz. These counts move charge from anions to cations, so they compare only between sites with like neighbours, and to about 0.03 electron. A positive imbalance makes Vzz more positive, but uneven p orbitals, which aren't counted, often outweigh it.", "At Zn and N, a coarser mesh of k-points may change the gradient by up to a quarter, or by 0.04 × 10²¹ V/m² where it is small.", "The gradients are those of the magnetic state, whose order, uneven filling of the orbitals or slight distortion can give a site a gradient or an asymmetry that the structure's symmetry forbids. Where it makes a site's atoms differ, the largest is given. Vzz runs from −0.15 to +1.09 at N. An NQR line leaves out the hyperfine field of that order, which would split it.", "The remaining notes are on the crystal's structure and ground state.", "In its magnetic order, a distortion strains the crystal by up to 1.1% and shifts atoms by up to 0.04 Å, which is averaged out in the structure that is given."]}, "run_times": {"this_property": ["r²SCAN single point with electric field gradients, 2 runs (20 atoms, spin-polarised): 52 s (864 k-points) and 57 s (392 k-points) on 16 vCPUs.", "r²SCAN single point (20 atoms, 512 k-points, spin-polarised): 35 s on 16 vCPUs (AMD EPYC).", "Together these used 38 vCPU-minutes."]}}